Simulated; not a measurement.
{"title": "First ligand exchange, on hydroxylated wurtzite ZnO(0001), with 5.6 bridging OH per nm²: Zr(NMe₂)₄ binds at O–H and loses NMe₂ as HNMe₂", "sort": "first ligand exchange", "process": "Steps of this sort occur in a precursor's half-cycle of atomic layer deposition. These molecules and this surface are one of many combinations that were calculated for comparison, and need not be a working process.", "equation": "O–H* + Zr(NMe₂)₄ → O–Zr(NMe₂)₃* + HNMe₂", "notation": "A star marks what is bound to the surface. NMe₂ is dimethylamido.", "surface": "hydroxylated wurtzite ZnO(0001), with 5.6 bridging OH per nm²", "molecules": ["Zr(NMe₂)₄, tetrakis(dimethylamido)zirconium (TDMAZ)", "HNMe₂, dimethylamine"], "series": [{"series": "on several surfaces: Zr(NMe₂)₄ binds at X–H and loses NMe₂ as HNMe₂", "what_changes": "the surface", "here": "hydroxylated wurtzite ZnO(0001), with 5.6 bridging OH per nm²"}, {"series": "on hydroxylated wurtzite ZnO(0001), with 5.6 bridging OH per nm²: M(NMe₂)₄ binds at O–H and loses NMe₂ as HNMe₂", "what_changes": "the central atom M", "here": "Zr"}, {"series": "on hydroxylated wurtzite ZnO(0001), with 5.6 bridging OH per nm²: ZrL₄ binds at O–H and loses L as HL", "what_changes": "the ligand L", "here": "NMe₂"}, {"series": "on hydroxylated wurtzite ZnO(0001), with 5.6 bridging OH per nm²: a precursor of Zr binds at O–H and loses NMe₂ as HNMe₂", "what_changes": "the rest of the precursor", "here": "Zr(NMe₂)₄"}], "method": {"slab": "The slab was cut from the bulk crystal, with 4 bilayers, of which the lowest 2 are held. It has one OH for every two top Zn, at places that were sought with the learned potential PET-MAD and ranked in r²SCAN+rVV10. Its back has H on half of the O, which fills its bands. The cell has r²SCAN+rVV10's own lattice constants. The slab is undoped, so the field of the crystal's spontaneous polarisation isn't screened by carriers. For this record DFT relaxed all but the 54 held atoms of the slab's 114 (Zn₄₈H₁₂O₅₄), in a periodic cell of 11.17 by 11.17 Å at 120° (1.08 nm²) that is 30 Å high.", "dft": "Plane-wave PAW DFT in our DFT code, with a cutoff of 540 eV (around which the plane waves fade out), the Γ point alone, Gaussian smearing of 0.01 eV and a dipole correction. Each gas is one molecule in a box, at the same cutoff. Structures were converged on r²SCAN+rVV10's own forces, to 0.03 eV/Å unless a doubt says otherwise, by our optimiser, in which a learned potential only chooses the next point. Each energy is then a single point with a search for lower electronic states, magnetic ones included. The values in HSE06-D3(BJ), rev-vdW-DF2 and RPBE are such single points on r²SCAN+rVV10's structures, and not those methods' own minima or saddles. RPBE has no dispersion term, so can put a state that dispersion binds, as it does a large adsorbed molecule, far too high.", "search": "Paths were searched with the potential PET-MAD (PET-MAD-S 1.6, learned from r²SCAN without spin), with D3(BJ) added. From 16 choices of reacting atoms it relaxed 283 poses with the bonds half made, tried to climb from 33 of them to saddles, and drove the bonds from 20 other starts, and found 41 paths, repeats included. The choices were of these sorts: at an OH bonded to three Zn, with that group's own hydrogen; at an OH bonded to three Zn, with the proton of a neighbour, an OH bonded to three Zn; at an O atom bonded to four Zn, with the proton of a neighbour, an OH bonded to three Zn; at an OH bonded to three Zn, with that group's own hydrogen, from a start that also touches an O atom bonded to four Zn; at an OH bonded to three Zn, with that group's own hydrogen, from a start that also touches an OH bonded to three Zn. A second learned potential made 189 further searches for saddles and relaxed 200 poses of the adsorbed gas. 6 of the lowest paths were then tried in DFT. The record gives one that runs downhill from the gas if there is one, and otherwise the lowest, preferring those without side reactions. Each saddle has a negative curvature in DFT, and was followed down on both sides. A lower path, or another reaction altogether, may exist. Any barrier between the gas and the path's start wasn't searched for in DFT.", "zero_point_terms": "They are harmonic, from the vibrations of 18 atoms at and around the reacting bonds, with all the others held. Each is for r²SCAN+rVV10's own states, and needn't suit a method whose value is between others. None is given for a value whose free molecule isn't wholly among those atoms.", "warnings": "The optimiser's points go through the program's interface for dynamics, which can warn of a trajectory's energy whenever the search jumps to an unrelated structure. A real change of electronic state at a given structure shows against its single point, and is then listed as a doubt."}, "known_errors": ["This sort of step missed our check against measurements. Against 4 measured apparent activation energies, of silanes with silica's OH and of water with Al–CH₃, with zero-point terms added, r²SCAN+rVV10 was off by 0.27 eV on average (31% of their mean size), and too low in 2. On the same structures the error was 0.26 eV (30%) in HSE06-D3(BJ), 0.28 eV (33%) in rev-vdW-DF2, 0.48 eV (56%) in RPBE. Of 5 differences over 0.3 eV between those cases, r²SCAN+rVV10 had the right sign in 3, and was off by 0.45 eV (55%) on average. One reference was measured in supercritical CO₂, and one is our slope through two measured rates. No barrier of a metal precursor, or on a nitride, was checked. As a rough test of energies, one molecule's ligand exchanges in r²SCAN+rVV10 released this share of a whole cycle's measured heat, which includes the film's condensation: 72% for Al₂O₃.", "In 97 random steps of this kind, searched with one potential, a second search with twice the tries found a path more than 0.1 eV lower, or one with no barrier, in 16, where barriers averaged 0.9 eV. Three slower ones hadn't ended, and neither search can find a mechanism that wasn't among its routes.", "On our structures, mostly of non-metals, VASP's single points repeated 133 of r²SCAN+rVV10's barriers to 0.008 eV on average (1% of their mean size), and 159 reaction energies to 0.012 eV (1%). A finer k-mesh moved such values by under 0.01 eV on average (under 1%), and by 0.17 eV at most.", "Energies are electronic ones, extrapolated to no smearing, with no zero-point, thermal or entropy terms and no spin–orbit coupling. They hold for this slab and coverage, and the slab's size wasn't varied for this case."], "doubts": ["Some of these results are doubtful; see the notes after them."], "reacting_bonds": {"site_and_mechanism": "at an OH bonded to three Zn, with that group's own hydrogen", "bonds_to_form": ["H112–N126", "Zr115–O106"], "bonds_to_break": ["O106–H112"], "bonds_free_to_break_or_stay": ["Zr115–N126"]}, "outcome": "One saddle was found on the path. The path's largest rise is from the path's end to the products apart.", "values": [{"quantity": "barrier, with further reactions", "definition": "The energy of the saddle less that of the path's start. It isn't that of the equation as written, since other bonds have changed too (in the path's start, Zn94–N117 and O105–Zr115 formed, and Zr115–N117 lengthened by over a fifth).", "eV": {"r²SCAN+rVV10": 0.16, "HSE06-D3(BJ)": 0.18, "rev-vdW-DF2": 0.15, "RPBE": 0.22}, "agreement": "The slab's 3 methods with dispersion span 0.03 eV, or 19% of r²SCAN+rVV10's value.", "zero_point_term_to_add_eV": {"r²SCAN+rVV10": -0.08}}, {"quantity": "saddle's energy from the gas", "definition": "The energy of the saddle less that of the reactants apart. It's negative where the saddle lies below the gas's level.", "eV": {"r²SCAN+rVV10": -2.72, "HSE06-D3(BJ)": -2.79, "rev-vdW-DF2": -2.3, "RPBE": -0.01}, "agreement": "The slab's 3 methods with dispersion agree on the sign, and span 0.49 eV, or 18% of r²SCAN+rVV10's value."}, {"quantity": "reverse barrier", "definition": "The energy of the saddle less that of the path's end.", "eV": {"r²SCAN+rVV10": 0.74, "HSE06-D3(BJ)": 0.71, "rev-vdW-DF2": 0.74, "RPBE": 0.78}, "agreement": "The slab's 3 methods with dispersion span 0.03 eV, or 4% of r²SCAN+rVV10's value.", "zero_point_term_to_add_eV": {"r²SCAN+rVV10": -0.17}}, {"quantity": "largest rise", "definition": "Each method's own largest rise from one state to a later one, between the reactants and the products, among the states that it calculated. In r²SCAN+rVV10 it's from the path's end to the products apart.", "eV": {"r²SCAN+rVV10": 0.36, "HSE06-D3(BJ)": 0.32, "rev-vdW-DF2": 0.35, "RPBE": 0.22}, "agreement": "The slab's 3 methods with dispersion span 0.04 eV, or 11% of r²SCAN+rVV10's value.", "zero_point_term_to_add_eV": {"r²SCAN+rVV10": -0.06}}, {"quantity": "reaction energy", "definition": "The energy of the products apart less that of the reactants apart. It's negative where the step releases energy. The surface after was relaxed from this path's end, and may not be in its lowest form.", "eV": {"r²SCAN+rVV10": -3.11, "HSE06-D3(BJ)": -3.18, "rev-vdW-DF2": -2.69, "RPBE": -0.91}, "agreement": "The slab's 3 methods with dispersion agree on the sign, and span 0.49 eV, or 16% of r²SCAN+rVV10's value. RPBE, without dispersion, has the same sign as r²SCAN+rVV10."}, {"quantity": "reaction energy before anything leaves", "definition": "The energy of the path's end less that of the reactants apart.", "eV": {"r²SCAN+rVV10": -3.47, "HSE06-D3(BJ)": -3.5, "rev-vdW-DF2": -3.04, "RPBE": -0.79}, "agreement": "The slab's 3 methods with dispersion agree on the sign, and span 0.46 eV, or 13% of r²SCAN+rVV10's value. RPBE, without dispersion, has the same sign as r²SCAN+rVV10."}, {"quantity": "desorption energy of what leaves", "definition": "The energy of the products apart less that of the path's end. It includes the surface's relaxation afterwards, and no barrier to it was searched for.", "eV": {"r²SCAN+rVV10": 0.36, "HSE06-D3(BJ)": 0.32, "rev-vdW-DF2": 0.35, "RPBE": -0.12}, "agreement": "The slab's 3 methods with dispersion agree on the sign, and span 0.04 eV, or 11% of r²SCAN+rVV10's value. RPBE, without dispersion, has the opposite sign to r²SCAN+rVV10.", "zero_point_term_to_add_eV": {"r²SCAN+rVV10": -0.06}}], "rate_constants": {"about": "log₁₀ of rates in s⁻¹ over one saddle at one site, by harmonic transition-state theory. Each takes its method's energies, and r²SCAN+rVV10's quantum vibrations of the atoms that the zero-point terms cover, with those under 50 cm⁻¹ raised to that. The spread is that of the methods with dispersion. It isn't the whole error, since tunnelling, other paths, anharmonic motion and the other atoms' entropy are left out. None is given where a barrier is too low for the theory, or from a molecule that the method binds by under 3kT. They haven't been checked against measurements, and aren't rates of growth or etching.", "tables": [{"of": "Backwards from the path's end over the saddle. The molecule can desorb instead, so this doesn't rank gases by how readily they react.", "rates": [{"celsius": 100, "log10_per_second": {"r²SCAN+rVV10": 4.7, "HSE06-D3(BJ)": 5.1, "rev-vdW-DF2": 4.7, "RPBE": null}, "spread_in_decades": 0.4}, {"celsius": 200, "log10_per_second": {"r²SCAN+rVV10": 6.4, "HSE06-D3(BJ)": 6.7, "rev-vdW-DF2": 6.4, "RPBE": null}, "spread_in_decades": 0.3}, {"celsius": 300, "log10_per_second": {"r²SCAN+rVV10": 7.5, "HSE06-D3(BJ)": 7.7, "rev-vdW-DF2": 7.5, "RPBE": null}, "spread_in_decades": 0.2}, {"celsius": 400, "log10_per_second": {"r²SCAN+rVV10": 8.2, "HSE06-D3(BJ)": 8.4, "rev-vdW-DF2": 8.2, "RPBE": null}, "spread_in_decades": 0.2}]}]}, "notes": ["A separate search over sites and conformers found no product of this equation alone that lies more than 0.05 eV below this path's."], "states": {"about": "All of these are r²SCAN+rVV10's, unless a key names another method. An atom's number is its place in the cell, and a bonded neighbour is any atom within about 1.3 times the sum of the covalent radii, which at a saddle can be a mere contact. Energies count from the surface before the step, with any arriving gas far away. An imaginary wavenumber is from DFT's curvature along a direction that the optimiser's model gave, so its size is a lower limit. Stiff vibrations are the harmonic ones above 1300 cm⁻¹, of the atoms around the reacting bonds alone. A slab's gap and edges are those of the whole thin slab at its k-points, surface states and underside included, so they aren't the material's own. Where a molecule has no bound empty level, its LUMO is a state of its box. The dipole is the whole cell's, and is positive where its positive end is on top.", "in_order": [{"state": "the surface before the step", "is": "a minimum", "lengths_Å": {"O106–H112": 0.96}, "stiff_vibrations_per_cm": [3830], "bonded_neighbours_Å": {"O106": "H112 0.96, Zn102 2.09, Zn92 2.20, Zn94 2.21", "H112": "O106 0.96"}, "bader_charges_e": {"O106": -1.25, "H112": 0.54}, "gap_eV": {"r²SCAN+rVV10": 1.57, "HSE06-D3(BJ)": 2.86}, "band_edges_from_the_vacuum_eV": {"r²SCAN+rVV10": {"highest_filled": -4.23, "lowest_empty": -2.67}, "HSE06-D3(BJ)": {"highest_filled": -4.99, "lowest_empty": -2.13}}, "dipole_e_Å": 0.35}, {"state": "the arriving gas", "is": "a molecule of ZrC₈H₂₄N₄", "lengths_Å": {"Zr115–N126": 2.06}, "bonded_neighbours_Å": {"Zr115": "N144 2.06, N126 2.06, N135 2.06, N117 2.06", "N126": "C125 1.44, C127 1.45, Zr115 2.06"}, "bader_charges_e": {"Zr115": 2.36, "N126": -1.26}, "homo_lumo_gap_eV": {"r²SCAN+rVV10": 4.14, "HSE06-D3(BJ)": 4.75}}, {"state": "the path's start", "is": "a minimum", "energy_eV": -2.89, "lengths_Å": {"H112–N126": 2.1, "Zr115–O106": 2.22, "O106–H112": 0.97, "Zr115–N126": 2.19}, "bonded_neighbours_Å": {"O106": "H112 0.97, Zn102 1.94, Zr115 2.22", "H112": "O106 0.97", "Zr115": "N135 2.10, N144 2.12, N126 2.19, N117 2.48, O105 2.19, O106 2.22", "N126": "C125 1.44, C127 1.45, Zr115 2.19"}, "bader_charges_e": {"O106": -1.28, "H112": 0.57, "Zr115": 2.56, "N126": -1.22, "sum over the atoms from the gas": 0.08}, "gap_eV": {"r²SCAN+rVV10": 0.16, "HSE06-D3(BJ)": 1.0}, "dipole_e_Å": -0.62, "other_bonds_since_the_reactants": "Zn94–N117 and O105–Zr115 formed, and Zr115–N117 lengthened by over a fifth, and Zn91–O105, Zn92–O106, Zn94–O105, Zn94–O106 and Zn96–O108 parted"}, {"state": "the saddle", "is": "a saddle", "energy_eV": -2.72, "lengths_Å": {"H112–N126": 1.39, "Zr115–O106": 2.1, "O106–H112": 1.15, "Zr115–N126": 2.35}, "angles_deg": {"O106–H112–N126": 144, "Zr115–N126–H112": 68, "H112–O106–Zr115": 81, "N126–Zr115–O106": 65}, "imaginary_wavenumber_per_cm": 828, "bonded_neighbours_Å": {"O106": "H112 1.15, Zn102 1.90, Zr115 2.10", "H112": "O106 1.15, Zr115 2.23", "Zr115": "O106 2.10, O105 2.21, N144 2.11, N135 2.11, N126 2.35, N117 2.38, H112 2.23", "N126": "C125 1.45, C127 1.45, Zr115 2.35"}, "bader_charges_e": {"O106": -1.3, "H112": 0.56, "Zr115": 2.54, "N126": -1.22}, "gap_eV": {"r²SCAN+rVV10": 0.45, "HSE06-D3(BJ)": 1.43}, "dipole_e_Å": -0.58, "other_bonds_since_the_reactants": "Zn94–N117 and O105–Zr115 formed, and Zn91–O105, Zn92–O106, Zn94–O105, Zn94–O106 and Zn96–O108 parted"}, {"state": "the path's end", "is": "a minimum", "energy_eV": -3.47, "lengths_Å": {"H112–N126": 1.02, "Zr115–O106": 1.94, "O106–H112": 2.41, "Zr115–N126": 2.47}, "bonded_neighbours_Å": {"O106": "Zn102 1.87, Zr115 1.94", "H112": "N126 1.02", "Zr115": "O106 1.94, O105 2.22, N144 2.12, N135 2.19, N117 2.35, N126 2.47", "N126": "H112 1.02, C125 1.46, C127 1.46, Zr115 2.47"}, "bader_charges_e": {"O106": -1.27, "H112": 0.37, "Zr115": 2.53, "N126": -1.08}, "gap_eV": {"r²SCAN+rVV10": 0.13, "HSE06-D3(BJ)": 1.04}, "dipole_e_Å": -0.55, "other_bonds_since_the_reactants": "Zn94–N117 and O105–Zr115 formed, and Zn91–O105, Zn92–O106, Zn94–O105, Zn94–O106 and Zn96–O108 parted"}, {"state": "the surface after the step", "is": "a minimum", "lengths_Å": {"Zr115–O106": 1.88}, "bonded_neighbours_Å": {"O106": "Zr115 1.88, Zn102 1.94", "Zr115": "O106 1.88, O105 2.08, N144 2.06, N117 2.32, N135 2.35"}, "bader_charges_e": {"O106": -1.23, "Zr115": 2.48}, "gap_eV": {"r²SCAN+rVV10": 1.31, "HSE06-D3(BJ)": 2.36}, "band_edges_from_the_vacuum_eV": {"r²SCAN+rVV10": {"highest_filled": -4.79, "lowest_empty": -3.48}, "HSE06-D3(BJ)": {"highest_filled": -5.42, "lowest_empty": -3.05}}, "dipole_e_Å": -0.18, "other_bonds_since_the_reactants": "Zn93–N135, Zn94–N117 and O105–Zr115 formed, and Zn91–O105, Zn92–O106, Zn94–O105, Zn94–O106, Zn95–O103 and Zn96–O108 parted"}, {"state": "the leaving gas", "is": "a molecule of C₂H₇N", "lengths_Å": {"H112–N126": 1.01}, "bonded_neighbours_Å": {"H112": "N126 1.01", "N126": "H112 1.01, C127 1.45, C125 1.45"}, "bader_charges_e": {"H112": 0.34, "N126": -1.03}, "homo_lumo_gap_eV": {"r²SCAN+rVV10": 5.14, "HSE06-D3(BJ)": 5.59}}]}, "structures": {"about": "Positions in Å of the reacting groups and the atoms that hold them, with the vacuum along +z. The slab is periodic in its plane, so two bonded atoms may be printed a cell apart. The minima and saddles are r²SCAN+rVV10's.", "the path's start": "Zn94 0.80 4.83 15.64; Zn102 -1.94 6.36 15.33; O105 -1.49 3.16 17.29; O106 -2.02 6.19 17.26; H112 -2.95 6.00 17.47; Zr115 -1.29 4.76 18.78; C116 1.76 3.93 18.12; N117 0.89 5.00 17.63; C118 1.51 6.27 17.98; H119 2.79 4.02 17.72; H120 1.84 3.95 19.22; H121 1.37 2.95 17.83; H122 1.68 6.35 19.06; H123 0.87 7.11 17.69; H124 2.50 6.41 17.50; C125 -4.14 3.60 19.47; N126 -3.45 4.83 19.14; C127 -4.07 5.93 19.84; H128 -5.23 3.69 19.29; H129 -3.76 2.77 18.87; H130 -4.05 3.32 20.53; H131 -3.62 6.89 19.55; H132 -3.99 5.85 20.94; H133 -5.16 6.00 19.63; C134 -1.42 3.43 21.53; N135 -0.89 3.25 20.19; C136 -0.34 1.93 20.06; H137 -1.90 4.41 21.63; H138 -0.63 3.37 22.29; H139 -2.16 2.66 21.77; H140 0.08 1.76 19.07; H141 0.46 1.74 20.79; H142 -1.11 1.15 20.23; C143 -1.00 7.76 19.78; N144 -0.71 6.36 20.03; C145 0.13 6.26 21.20; H146 -1.54 8.23 20.61; H147 -0.06 8.34 19.65; H148 -1.59 7.87 18.87; H149 0.45 5.24 21.37; H150 1.04 6.89 21.11; H151 -0.38 6.61 22.11", "the saddle": "Zn94 0.82 4.81 15.63; Zn102 -1.96 6.36 15.40; O105 -1.49 3.23 17.32; O106 -1.99 6.17 17.29; H112 -2.93 5.81 17.83; Zr115 -1.10 4.90 18.71; C116 1.67 3.60 18.08; N117 1.02 4.83 17.63; C118 1.89 5.95 18.01; H119 2.69 3.48 17.66; H120 1.78 3.58 19.18; H121 1.09 2.72 17.79; H122 2.08 5.96 19.09; H123 1.43 6.90 17.75; H124 2.88 5.89 17.52; C125 -4.19 4.05 19.22; N126 -3.40 5.24 19.01; C127 -3.85 6.30 19.89; H128 -5.27 4.25 19.08; H129 -3.89 3.26 18.52; H130 -4.09 3.65 20.24; H131 -3.31 7.23 19.67; H132 -3.71 6.07 20.95; H133 -4.93 6.50 19.76; C134 -1.58 3.80 21.58; N135 -1.05 3.48 20.27; C136 -0.88 2.04 20.17; H137 -1.78 4.87 21.67; H138 -0.87 3.52 22.38; H139 -2.52 3.26 21.79; H140 -0.39 1.76 19.23; H141 -0.25 1.66 20.99; H142 -1.84 1.50 20.22; C143 -0.64 7.87 19.65; N144 -0.43 6.47 19.94; C145 0.41 6.34 21.12; H146 -1.12 8.39 20.49; H147 0.32 8.40 19.47; H148 -1.27 7.97 18.77; H149 0.64 5.30 21.32; H150 1.36 6.89 21.00; H151 -0.08 6.76 22.01", "the path's end": "Zn94 0.82 4.81 15.64; Zn102 -1.96 6.37 15.45; O105 -1.54 3.22 17.30; O106 -1.85 6.19 17.30; H112 -3.78 4.96 18.03; Zr115 -1.10 4.96 18.60; C116 1.68 3.54 18.08; N117 1.04 4.78 17.64; C118 1.91 5.89 18.05; H119 2.69 3.42 17.65; H120 1.78 3.50 19.17; H121 1.09 2.67 17.77; H122 2.10 5.87 19.13; H123 1.45 6.85 17.80; H124 2.90 5.83 17.55; C125 -4.08 3.55 19.47; N126 -3.53 4.82 19.00; C127 -4.04 5.96 19.76; H128 -5.18 3.56 19.51; H129 -3.73 2.75 18.82; H130 -3.72 3.35 20.48; H131 -3.68 6.88 19.31; H132 -3.67 5.90 20.79; H133 -5.14 5.97 19.80; C134 -1.37 3.86 21.63; N135 -0.98 3.55 20.28; C136 -0.76 2.12 20.19; H137 -1.62 4.92 21.73; H138 -0.58 3.63 22.36; H139 -2.25 3.27 21.96; H140 -0.39 1.82 19.21; H141 -0.02 1.77 20.93; H142 -1.68 1.54 20.39; C143 -0.89 7.93 19.66; N144 -0.54 6.55 19.89; C145 0.35 6.47 21.03; H146 -1.41 8.38 20.52; H147 0.02 8.56 19.51; H148 -1.53 8.01 18.78; H149 0.68 5.44 21.19; H150 1.24 7.10 20.88; H151 -0.13 6.82 21.96"}, "notes_on_the_results": {"doubts": ["By the path's start, Zn94–N117 and O105–Zr115 formed, and Zr115–N117 lengthened by over a fifth too. The equation doesn't show that, and the energies include it."]}, "run_times": ["search for the step's paths with the learned potential PET-MAD and D3(BJ) (151 atoms): 10,639 s on 16 vCPUs (AMD EPYC).", "first guesses at the step's saddles with the learned potential PET-MAD and D3(BJ) (151 atoms): 843 s on 16 vCPUs (AMD EPYC).", "searches for saddles and their ends with a learned potential, and not DFT, 3 runs (151 atoms): 30 to 354 s each on one shared H100.", "turning groups about their bonds, with no energies: 3 s on 4 vCPUs (Intel Xeon).", "relaxations with a learned potential, and not DFT, 2 runs (141 to 151 atoms): 33 to 59 s each on one shared H100.", "checks of the proposed structures with the learned potential PET-MAD and D3(BJ), 2 runs (151 atoms): 79 to 573 s each on 8 vCPUs (AMD EPYC, Intel Xeon).", "r²SCAN+rVV10 relaxation in our DFT code, with the learned potential PET-MAD choosing the steps, 9 runs (114 to 151 atoms): 48 to 325 s each on 16 vCPUs (AMD EPYC, Intel Xeon).", "r²SCAN+rVV10 single point in our DFT code, with a search for lower electronic states, 12 runs (114 to 151 atoms): 69 to 316 s each on 16 vCPUs (AMD EPYC, Intel Xeon).", "r²SCAN+rVV10 relaxation of a molecule in our DFT code, with the learned potential PET-MAD choosing the steps (37 atoms): 56 s on 16 vCPUs (AMD EPYC).", "r²SCAN+rVV10 single point of a molecule in our DFT code, with a search for lower electronic states (37 atoms): 48 s on 16 vCPUs (AMD EPYC).", "r²SCAN+rVV10 search for saddles and their ends in our DFT code, with the learned potential PET-MAD choosing the steps (151 atoms): 1,701 s on 16 vCPUs (Intel Xeon).", "search for the lowest product with the learned potential PET-MAD and D3(BJ) (151 atoms): 1,127 s on 16 vCPUs (AMD EPYC).", "r²SCAN+rVV10 relaxation of a molecule in our DFT code, with the learned potential PET-MAD choosing the steps, 2 runs (10 atoms): 24 to 25 s each on 8 vCPUs (AMD EPYC).", "r²SCAN+rVV10 single point of a molecule in our DFT code, with a search for lower electronic states, 2 runs (10 atoms): 23 to 24 s each on 8 vCPUs (AMD EPYC).", "rev-vdW-DF2 single point of a molecule in our DFT code, with a search for lower electronic states (37 atoms): 21 s on 16 vCPUs (AMD EPYC).", "RPBE single point of a molecule in our DFT code, with a search for lower electronic states (37 atoms): 14 s on 16 vCPUs (AMD EPYC).", "HSE06-D3(BJ) single point of a molecule in our DFT code, with a search for lower electronic states (37 atoms): 14 s on one H200.", "rev-vdW-DF2 single point of a molecule in our DFT code, with a search for lower electronic states (10 atoms): 20 s on 8 vCPUs (AMD EPYC).", "RPBE single point of a molecule in our DFT code, with a search for lower electronic states (10 atoms): 11 s on 8 vCPUs (AMD EPYC).", "HSE06-D3(BJ) single point of a molecule in our DFT code, with a search for lower electronic states (10 atoms): 24 s on 8 vCPUs (AMD EPYC).", "rev-vdW-DF2 single point in our DFT code, with a search for lower electronic states (114 atoms): 60 s on 16 vCPUs (AMD EPYC).", "RPBE single point in our DFT code, with a search for lower electronic states (114 atoms): 37 s on 16 vCPUs (AMD EPYC).", "HSE06-D3(BJ) single point in our DFT code, with a search for lower electronic states (114 atoms): 17 s on one H200.", "rev-vdW-DF2 single points on 4 structures in our DFT code, with a search for lower electronic states (151 atoms): 582 s on 16 vCPUs (Intel Xeon).", "RPBE single points on 4 structures in our DFT code, with a search for lower electronic states (151 atoms): 263 s on 16 vCPUs (AMD EPYC).", "HSE06-D3(BJ) single points on 4 structures in our DFT code, with a search for lower electronic states (151 atoms): 79 s on one H100.", "r²SCAN+rVV10 force constants by finite differences in our DFT code, 6 runs (37 to 151 atoms): 273 to 2,640 s each on 16 vCPUs (AMD EPYC, Intel Xeon).", "r²SCAN+rVV10 force constants by finite differences in our DFT code (10 atoms): 540 s on 8 vCPUs (Intel Xeon)."]}